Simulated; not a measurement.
{"formula": "Rh4Zn3Ge", "space_group": "P4/mmm", "property": "Bader charges", "method": {"name": "r²SCAN, with Bader's analysis of the density", "program": "our DFT code", "known_error": "In our tests on over 100 crystals, our DFT code's and VASP's mean charges of an element differed by 0.01 e in the median, and by about 0.3 e at most, in perchlorates, where our DFT code's match a calculation with all the electrons."}, "notes": ["Sites are numbered by element in the order of the structure's list, and are given only where an element's atoms differ by 0.05 e or more.", "A Bader charge is not an oxidation state: in a salt it's usually smaller, and in an alloy it also counts how the atoms share the space.", "Our own script averages the atoms' charges, and gives any maximum of the density on a bond between two like atoms of a non-metal or metalloid to those atoms.", "Electrons between the atoms, as in an electride, count as an atom's unless the density has a maximum there."], "values": {"mean_charges_e": {"Rh": -0.5, "Zn": 0.5, "Ge": 0.48}, "charges_of_unlike_sites_e": {"Zn1": 0.48, "Zn2": 0.55, "Zn3": 0.48}, "mean_basin_volumes_Å3": {"Rh": 15.9, "Zn": 10.3, "Ge": 12.0}}, "structure": {"cell": {"a": 4.223, "c": 5.974}, "sites": [["Rh", "4i", 0, 0.5, 0.256], ["Zn", "1a", 0, 0, 0], ["Zn", "1b", 0, 0, 0.5], ["Zn", "1c", 0.5, 0.5, 0], ["Ge", "1d", 0.5, 0.5, 0.5]], "relaxed_in": "r²SCAN", "starting_structure": "a calculated one from the Open Quantum Materials Database"}, "ground_state": {"method": "r²SCAN", "program": "our DFT code", "energy_above_hull_meV_per_atom": 11, "magnetic_order": "none"}, "notes_on_the_results": {"notes": ["The remaining notes are on the crystal's structure and ground state.", "The crystal lies 11 meV per atom above another structure of this formula, one built by analogy with a form of Rh₄Zn₃In, in space group R-3m."]}, "run_times": {"this_property": ["Our DFT code, r²SCAN single point with Bader charges (8 atoms, 810 k-points): 26 s on 4 vCPUs (AMD EPYC)."]}}